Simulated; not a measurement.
{"formula": "Ca3Cd3PdO8", "space_group": "R-3m", "property": "Bader charges", "method": {"name": "r²SCAN, with Bader's analysis of the density", "program": "our DFT code", "known_error": "In our tests on over 100 crystals, our DFT code's and VASP's mean charges of an element differed by 0.01 e in the median, and by about 0.3 e at most, in perchlorates, where our DFT code's match a calculation with all the electrons."}, "notes": ["Sites are numbered by element in the order of the structure's list, and are given only where an element's atoms differ by 0.05 e or more.", "A Bader charge is not an oxidation state: in a salt it's usually smaller, and in an alloy it also counts how the atoms share the space.", "Our own script averages the atoms' charges, and gives any maximum of the density on a bond between two like atoms of a non-metal or metalloid to those atoms.", "The remaining notes are on the crystal's structure and ground state.", "The gap of an oxide of Zn, Cd, In or tetravalent Sn in r²SCAN is often half the real one."], "structure": {"cell": {"a": 6.664, "c": 16.016}, "sites": [["Ca", "9d", 0.5, 0, 0.5], ["Cd", "9e", 0.5, 0, 0], ["Pd", "3a", 0, 0, 0], ["O", "6c", 0, 0, 0.2487], ["O", "18h", 0.1457, 0.8543, 0.0722]], "relaxed_in": "r²SCAN", "starting_structure": "a calculated one from the Alexandria database"}, "values": {"mean_charges_e": {"Ca": 1.56, "Cd": 1.24, "Pd": 1.4, "O": -1.22}, "charges_of_unlike_sites_e": {"O1": -1.37, "O2": -1.18}, "mean_basin_volumes_Å3": {"Ca": 11.5, "Cd": 15.1, "Pd": 11.1, "O": 14.1}}, "ground_state": {"method": "r²SCAN", "program": "our DFT code", "energy_above_hull_meV_per_atom": 0, "magnetic_order": "none"}, "run_times": {"this_property": ["Our DFT code, r²SCAN single point with Bader charges (15 atoms, 6×6×6 k-mesh): 17 s on 4 vCPUs (AMD EPYC)."]}}